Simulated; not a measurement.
{"formula": "Rb2In2Sb2O", "space_group": "C2/m", "property": "band gap", "method": {"name": "HSE06, without phonons or spin–orbit coupling, but for the values that name the coupling", "program": "dft", "known_error": "In our tests on 150 semiconductors to which it gave 1 to 4 eV, HSE06 missed the measured gap by 0.3 eV on average, and was up to about 1 eV too narrow in ionic ones."}, "notes": ["HSE06's band edges were sought on its k-mesh, at points where the ground state's bands lie at or near their edges, and where its own levels pointed to a narrower gap. So a place that symmetry doesn't fix is usually taken from those bands, and is only rough.", "The change that spin–orbit coupling makes to the gap is from HSE06 made self-consistent with it.", "In our tests on 16 gaps under 4 eV, HSE06 with the coupling was 0.2 eV narrower than measured on average, and it can be 1 eV narrower in an ionic crystal.", "Coordinates of k are in the reciprocal axes of the conventional cell."], "structure": {"cell": {"a": 13.444, "b": 4.54, "c": 8.191, "beta": 121.15}, "sites": [["Rb", "4i", 0.4557, 0, 0.7126], ["In", "4i", 0.1727, 0, 0.0678], ["Sb", "4i", 0.1909, 0, 0.7254], ["O", "2a", 0, 0, 0]], "relaxed_in": "r²SCAN+rVV10", "starting_structure": "a calculated one from the Alexandria database"}, "values": {"band_gap_eV": 1.16, "gap_type": "indirect", "valence_top_at": "near k = (0.28, 0, 0.06)", "conduction_bottom_at": "near k = (1.16, 0, −0.23)", "least_direct_gap_eV": 1.24, "least_direct_gap_at": "near k = (1.11, 0, −0.19)", "band_gap_with_spin_orbit_eV": 0.99, "least_direct_gap_with_spin_orbit_eV": 1.15}, "ground_state": {"method": "r²SCAN+rVV10", "program": "dft", "energy_above_hull_meV_per_atom": 26, "band_gap_eV": 0.89, "band_gap_with_spin_orbit_eV": 0.73, "magnetic_order": "none"}, "run_times": {"this_property": ["HSE06 single point with band energies, 2 runs (7 atoms): 11 s (24 k-points, bands at 3 k-points) and 17 s (72 k-points, bands at 6 k-points) on 16 vCPUs (Intel Xeon).", "HSE06+SOC single point with band energies (7 atoms, 24 k-points, bands at 3 k-points): 92 s on 16 vCPUs (Intel Xeon).", "Together these used 32 vCPU-minutes."]}}